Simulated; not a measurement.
{"material": "amorphous SiO₂/largely crystalline HfO₂ with an oxide layer of 75% Yb and 25% Sr", "family": "dipole layers between amorphous silica and largely crystalline hafnia", "design": {"dopant": "Yb", "codopant": "Sr", "share": 25}, "added_cations_1e14_per_cm2": {"Sr": 1.81, "Yb": 5.44}, "method": "Learned potentials made this structure. NEP89 quenched the two films, and PET-MAD relaxed them, and then, with every mass set to 25 u, melted the middle of the stack at 5000 K, held it at 3200 K for 4.5 ps, cooled it to 1400 K in 9 ps and then to 100 K, and relaxed it. r²SCAN in VASP at 420 eV (PAW, Γ point, dipole correction) then relaxed it for up to 12 steps, towards 0.12 eV/Å. Atoms tagged 0 stayed where the potentials put them, and those tagged 2 moved as one body. A threshold shift is the vacuum step of a blank, which is the same stack with a layer of HfO₂, less this stack's. The learned potential is poor for open 4f shells, so it melted Lu in place of Yb, and only the DFT relaxation tells the two apart. There Yb is trivalent, with its 4f electrons held in the core, so their levels are left out of the gap. Our DFT code has no PAW file of Eu, Gd or Yb with 4f in the core, so VASP calculated these cells. The undoped ones are our DFT code's.", "check_against_measurements": "This method missed its check: for six elements, differences between mean shifts were 0.32 V off, where 0.25 was allowed and predicting no change gives 0.44. That supports a large change's direction, and not its size. The other quantities are unchecked. Measured with Sr alone, in other stacks: the most negative of five caps of unknown dose (Kirsch et al., Applied Physics Letters, 2008), whose shifts were 0.25 to 0.6 V in size (Sivasubramani et al., VLSI Symposium 2007). No measured shift was compared for Yb.", "limits": "There is no silicon channel, gate metal or fixed charge, and the layer was put at the interface by hand. The potentials have no explicit long-range electrostatics. PET-MAD's energies favour large dipoles more than r²SCAN's do, so it probably exaggerates differences between layers. The slab's free faces can set its gap. The melt's height is fixed by an assumed volume for each oxide, which the added thickness mostly repeats.", "note": "This is one small glass. Its step scatters from glass to glass by 0.6 to 1.2 V, depending on the layer, so only the mean of many is a prediction. A state's shares are of its weight inside VASP's PAW spheres, and another division would give other shares.", "zero_of_the_shifts": "The blank only adds HfO₂ to HfO₂, which should shift nothing, yet its vacuum step lies 0.26 ± 0.05 V from that of the stack with no layer, for an unknown cause. So the zero of these shifts is unsure by about that much, and those from the blank were mostly more negative than the measured ones.", "threshold_shift_of_all_cells_V": {"mean": -0.468, "standard_error": 0.078, "cells": 127, "mean_from_the_stack_with_no_layer": -0.205}, "r2SCAN": {"vacuum_step_hafnia_less_silica_eV": -0.524, "slab_gap_eV": 4.375, "highest_filled_state_shares": {"Si": 0.0, "O": 0.91, "Hf": 0.05, "Yb": 0.04, "Sr": 0.0}, "lowest_empty_state_shares": {"Si": 0.0, "O": 0.15, "Hf": 0.85, "Yb": 0.0, "Sr": 0.0}, "threshold_shift_V": -0.097, "largest_force_left_eV_per_angstrom": 0.537, "dopants": {"Sr": {"effective_coordination_number": 6.33, "oxygen_bond_angstrom": 2.592, "share_of_its_oxygens_on_Si": 0.38, "share_of_its_oxygens_on_Hf": 0.85}, "Yb": {"effective_coordination_number": 5.54, "oxygen_bond_angstrom": 2.209, "share_of_its_oxygens_on_Si": 0.33, "share_of_its_oxygens_on_Hf": 0.78}}, "Si_O_Si_bridges": 41, "oxygens_on_one_Si": 14, "O_O_bonds": 0}, "structure_from_the_learned_potentials": {"cell_angstrom": [10.5, 10.5, 30.0], "elements": "Si O O Si Si O O O O Si O O O Si O Si O Si O O O O Si O Si Si Si Si O O Si O O O Si Si Si Si O O O O Si O O O Si O O O O O O O O Si O O O O O O O O O Si O Si O Si O Si O O O Hf O O Hf O Hf Hf Hf O O Hf Hf O Hf O O O Hf O Hf O O O O O Hf Hf O O Hf O Hf O O O O O O Hf Hf O O Hf O O O O O Hf O Hf O O O Hf O Hf O O O Hf Hf O O Hf O O O O O Yb O O Yb Yb Sr O Yb Yb O O Sr O Yb O O O O", "tags": "0111101011101010110111000111001100110100100001010011111111011110001000012122112121212112222112111121222122111121111221221211222222122112121121211111111111111111111", "positions_angstrom": [[6.169, 8.598, 8.878], [1.207, 9.952, 11.278], [9.891, 3.255, 9.764], [10.327, 9.834, 10.471], [7.576, 3.897, 12.992], [3.147, 6.063, 7.118], [2.219, 4.902, 11.425], [7.966, 6.501, 6.375], [5.384, 8.312, 10.321], [10.286, 8.397, 14.646], [0.259, 3.315, 12.208], [3.481, 0.656, 8.538], [6.621, 5.236, 12.98], [1.668, 5.991, 7.808], [5.906, 8.912, 12.918], [1.436, 3.488, 6.509], [0.135, 8.873, 16.158], [0.586, 1.798, 17.145], [7.749, 8.847, 9.069], [6.233, 3.15, 15.887], [4.91, 1.439, 10.56], [1.49, 7.349, 11.767], [9.06, 3.06, 6.855], [9.16, 4.525, 7.499], [2.323, 1.757, 8.726], [9.809, 4.058, 11.123], [4.994, 5.176, 12.698], [1.37, 6.116, 10.77], [2.502, 4.258, 5.496], [5.231, 5.897, 5.718], [9.16, 8.192, 9.375], [8.281, 3.859, 11.564], [0.892, 1.212, 9.247], [1.892, 6.64, 9.288], [4.871, 8.228, 11.886], [5.91, 2.046, 14.708], [6.396, 6.218, 6.862], [1.81, 8.82, 12.272], [6.425, 4.864, 7.799], [9.197, 1.808, 7.888], [8.785, 8.84, 14.283], [5.918, 7.503, 7.718], [6.14, 3.351, 7.222], [2.119, 2.193, 7.173], [5.834, 2.175, 8.292], [2.988, 2.907, 9.685], [3.899, 4.96, 6.146], [3.431, 8.999, 12.297], [10.445, 3.09, 5.915], [4.702, 3.563, 6.473], [4.521, 4.86, 14.223], [2.859, 2.505, 12.225], [10.331, 5.562, 10.843], [4.315, 1.837, 14.768], [4.583, 6.645, 12.161], [3.957, 2.714, 11.004], [4.791, 4.028, 11.524], [9.344, 0.66, 10.481], [7.493, 2.953, 6.34], [8.968, 0.956, 20.411], [9.46, 8.5, 10.977], [10.356, 9.235, 8.919], [6.59, 2.634, 13.312], [9.209, 6.753, 8.706], [0.376, 6.528, 6.888], [5.028, 0.92, 8.957], [9.893, 5.925, 17.127], [9.854, 1.72, 9.371], [5.696, 10.062, 8.457], [9.309, 6.097, 7.258], [1.32, 4.409, 7.869], [1.804, 3.728, 12.496], [7.381, 10.123, 22.686], [6.955, 0.862, 15.215], [2.127, 2.388, 24.452], [5.632, 3.759, 22.976], [5.606, 6.251, 20.578], [2.298, 6.156, 20.699], [3.883, 6.343, 24.079], [2.196, 8.748, 20.809], [2.131, 3.758, 22.979], [6.762, 9.119, 14.689], [9.13, 9.009, 22.979], [7.17, 0.857, 18.405], [5.634, 5.197, 24.503], [7.384, 2.124, 20.316], [0.598, 7.272, 20.435], [7.38, 7.597, 22.495], [0.383, 6.344, 24.079], [0.378, 7.596, 22.495], [9.131, 7.639, 24.452], [5.605, 8.775, 20.877], [2.209, 9.871, 18.914], [5.633, 10.448, 24.502], [1.118, 7.134, 16.739], [5.263, 9.46, 16.029], [0.96, 8.114, 18.583], [9.107, 3.528, 20.692], [2.128, 7.638, 24.454], [0.454, 2.853, 18.48], [2.13, 9.008, 22.98], [7.383, 6.344, 24.078], [3.876, 7.596, 22.496], [2.884, 7.87, 16.22], [0.381, 1.095, 24.077], [0.381, 10.122, 22.689], [0.157, 2.09, 20.433], [7.707, 5.837, 19.273], [3.954, 8.67, 18.728], [0.204, 6.799, 14.766], [0.377, 2.346, 22.492], [1.97, 5.16, 16.763], [2.115, 3.163, 20.74], [9.131, 4.683, 18.569], [7.254, 7.503, 20.326], [9.131, 10.447, 24.502], [3.874, 2.346, 22.493], [5.65, 4.877, 19.055], [0.383, 4.873, 22.689], [2.132, 10.446, 24.503], [3.638, 0.725, 19.219], [5.628, 2.389, 24.448], [5.839, 5.545, 17.182], [3.901, 7.368, 20.364], [2.134, 5.196, 24.504], [3.882, 1.095, 24.077], [9.128, 2.389, 24.448], [3.881, 4.872, 22.689], [5.629, 7.638, 24.45], [9.131, 3.76, 22.977], [6.983, 8.5, 18.639], [7.382, 1.095, 24.075], [3.88, 10.122, 22.689], [7.276, 3.361, 18.642], [4.067, 3.5, 18.762], [5.63, 9.01, 22.978], [4.05, 2.285, 20.382], [7.377, 2.348, 22.492], [5.674, 3.579, 20.826], [7.713, 2.071, 16.933], [9.132, 5.198, 24.502], [9.194, 8.222, 20.64], [7.382, 4.875, 22.687], [0.834, 0.348, 19.857], [1.115, 2.702, 15.918], [10.407, 4.596, 15.397], [1.641, 0.542, 17.283], [1.79, 4.264, 13.998], [2.214, 4.713, 19.026], [6.815, 5.243, 15.395], [9.213, 9.714, 18.475], [8.57, 4.276, 14.2], [5.574, 10.087, 19.116], [3.161, 3.757, 15.498], [0.171, 5.523, 19.578], [8.826, 3.753, 16.719], [3.028, 10.156, 15.252], [1.065, 9.071, 13.709], [4.842, 7.533, 16.962], [5.716, 1.061, 20.647], [9.574, 1.193, 16.983], [3.915, 6.103, 18.722], [6.504, 7.298, 15.334]]}, "structure_after_r2SCAN": {"cell_angstrom": [10.5, 10.5, 30.0], "elements": "Si O O Si Si O O O O Si O O O Si O Si O Si O O O O Si O Si Si Si Si O O Si O O O Si Si Si Si O O O O Si O O O Si O O O O O O O O Si O O O O O O O O O Si O Si O Si O Si O O O Hf O O Hf O Hf Hf Hf O O Hf Hf O Hf O O O Hf O Hf O O O O O Hf Hf O O Hf O Hf O O O O O O Hf Hf O O Hf O O O O O Hf O Hf O O O Hf O Hf O O O Hf Hf O O Hf O O O O O Yb O O Yb Yb Sr O Yb Yb O O Sr O Yb O O O O", "tags": "0111101011101010110111000111001100110100100001010011111111011110001000012122112121212112222112111121222122111121111221221211222222122112121121211111111111111111111", "positions_angstrom": [[6.169, 8.598, 8.878], [1.23, 9.946, 11.309], [10.042, 3.266, 9.689], [10.346, 9.83, 10.499], [7.81, 3.839, 12.914], [3.147, 6.063, 7.118], [2.344, 4.928, 11.392], [7.966, 6.501, 6.375], [5.452, 8.298, 10.34], [10.578, 8.264, 14.709], [0.448, 3.296, 12.157], [3.481, 0.656, 8.538], [6.864, 5.178, 12.824], [1.668, 5.991, 7.808], [5.997, 8.939, 12.97], [1.436, 3.488, 6.509], [0.473, 8.669, 16.224], [1.09, 1.593, 17.028], [7.749, 8.847, 9.069], [6.71, 3.017, 15.858], [4.977, 1.42, 10.548], [1.547, 7.367, 11.76], [9.06, 3.06, 6.855], [9.16, 4.525, 7.499], [2.323, 1.757, 8.726], [9.977, 4.023, 11.075], [5.228, 5.139, 12.655], [1.445, 6.128, 10.782], [2.502, 4.258, 5.496], [5.231, 5.897, 5.718], [9.162, 8.195, 9.386], [8.463, 3.723, 11.476], [0.892, 1.212, 9.247], [1.892, 6.64, 9.288], [4.995, 8.216, 11.922], [6.299, 1.933, 14.696], [6.396, 6.218, 6.862], [1.91, 8.824, 12.277], [6.425, 4.864, 7.799], [9.197, 1.808, 7.888], [9.046, 8.665, 14.4], [5.918, 7.503, 7.718], [6.14, 3.351, 7.222], [2.119, 2.193, 7.173], [5.834, 2.175, 8.292], [3.043, 2.898, 9.671], [3.899, 4.96, 6.146], [3.535, 8.972, 12.262], [10.445, 3.09, 5.915], [4.702, 3.563, 6.473], [4.835, 4.738, 14.18], [3.018, 2.502, 12.212], [10.416, 5.558, 10.844], [4.706, 1.716, 14.79], [4.765, 6.626, 12.209], [4.066, 2.722, 10.967], [4.925, 4.03, 11.456], [9.361, 0.666, 10.493], [7.493, 2.953, 6.34], [9.625, 0.765, 20.26], [9.457, 8.499, 10.989], [10.374, 9.228, 8.944], [6.87, 2.567, 13.276], [9.209, 6.753, 8.706], [0.376, 6.528, 6.888], [5.028, 0.92, 8.957], [10.383, 5.725, 17.024], [9.854, 1.72, 9.371], [5.696, 10.062, 8.457], [9.309, 6.097, 7.258], [1.32, 4.409, 7.869], [1.982, 3.74, 12.462], [8.049, 9.845, 22.574], [7.34, 0.717, 15.106], [2.795, 2.11, 24.339], [6.299, 3.481, 22.864], [6.234, 6.026, 20.473], [2.922, 5.936, 20.603], [4.55, 6.065, 23.967], [2.832, 8.512, 20.704], [2.798, 3.48, 22.866], [7.04, 8.991, 14.682], [9.798, 8.731, 22.867], [7.775, 0.655, 18.282], [6.301, 4.919, 24.39], [8.017, 1.889, 20.217], [1.231, 7.045, 20.339], [8.047, 7.319, 22.382], [1.05, 6.066, 23.967], [1.046, 7.318, 22.382], [9.798, 7.361, 24.34], [6.238, 8.533, 20.769], [2.821, 9.668, 18.841], [6.3, 10.17, 24.39], [1.576, 6.945, 16.701], [5.75, 9.322, 16.183], [1.561, 7.917, 18.5], [9.755, 3.303, 20.596], [2.796, 7.36, 24.342], [1.012, 2.632, 18.369], [2.798, 8.73, 22.868], [8.05, 6.066, 23.966], [4.543, 7.318, 22.383], [3.295, 7.74, 16.104], [1.049, 0.817, 23.964], [1.048, 9.844, 22.576], [0.804, 1.884, 20.335], [8.359, 5.578, 19.26], [4.53, 8.444, 18.649], [0.563, 6.686, 14.716], [1.045, 2.068, 22.38], [2.494, 5.021, 16.728], [2.768, 2.938, 20.634], [9.74, 4.433, 18.5], [7.901, 7.278, 20.242], [9.798, 10.169, 24.39], [4.542, 2.068, 22.381], [6.293, 4.674, 18.988], [1.05, 4.595, 22.577], [2.799, 10.168, 24.391], [4.253, 0.51, 19.099], [6.296, 2.111, 24.336], [6.532, 5.483, 17.182], [4.534, 7.147, 20.283], [2.801, 4.918, 24.392], [4.549, 0.817, 23.965], [9.796, 2.111, 24.336], [4.549, 4.594, 22.577], [6.296, 7.361, 24.338], [9.799, 3.482, 22.864], [7.681, 8.3, 18.59], [8.049, 0.818, 23.963], [4.548, 9.844, 22.577], [7.889, 3.144, 18.551], [4.724, 3.299, 18.693], [6.298, 8.732, 22.866], [4.707, 2.048, 20.271], [8.044, 2.07, 22.38], [6.335, 3.337, 20.732], [8.242, 1.881, 16.833], [9.8, 4.92, 24.39], [9.848, 7.987, 20.579], [8.05, 4.597, 22.574], [1.519, 0.153, 19.838], [1.591, 2.498, 15.783], [10.747, 4.458, 15.284], [2.15, 0.338, 17.213], [2.049, 4.254, 13.958], [2.84, 4.502, 18.953], [7.14, 5.142, 15.295], [9.827, 9.523, 18.408], [8.844, 4.272, 14.084], [6.2, 9.844, 18.955], [3.467, 3.601, 15.4], [0.798, 5.326, 19.427], [9.396, 3.514, 16.631], [3.472, 10.017, 15.183], [1.259, 9.054, 13.752], [5.22, 7.298, 16.894], [6.356, 0.826, 20.501], [10.086, 0.986, 16.84], [4.523, 5.883, 18.634], [6.625, 7.137, 15.106]]}, "run_times": ["melt and quench of 2 cells with the learned potential PET-MAD, 64 runs (163 atoms): 2,283 to 5,986 s each on 4 vCPUs (AMD EPYC, Intel Xeon).", "r²SCAN relaxation in VASP, 127 runs (163 atoms): 1,312 to 5,011 s each on 16 vCPUs (AMD EPYC, Intel Xeon).", "HSE06 single point in VASP, 4 runs (163 atoms): 970 to 1,998 s each on 16 vCPUs (AMD EPYC)."]}